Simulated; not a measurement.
{"formula": "KLi2Br3", "space_group": "Immm", "property": "effective masses", "method": {"name": "r²SCAN+rVV10 without spin–orbit coupling or phonons, as the bare bands' conductivity masses, averaged over each edge's carriers at 300 K", "program": "The DFT code and BoltzTraP2 26.3.1", "known_error": "In our tests against HSE06 with spin–orbit coupling, r²SCAN's mean masses were 8% off for the electrons of 12 semiconductors and 13% off for the holes of nine, which were mostly too light."}, "notes": ["A carrier's mass is the harmonic mean over directions.", "The distance to the next band is the least at one k-point, among the states within 0.1 eV of the edge.", "The remaining notes are on the crystal's structure and ground state.", "The gap of a halide in r²SCAN+rVV10 is typically 25 to 35% too narrow, by our tests."], "values": {"electron_mass_mₑ": 0.38, "electron_masses_by_direction_mₑ": {"along a": 0.37, "along c": 0.38, "along b": 0.4}, "electron_density_of_states_mass_mₑ": 0.38, "effective_density_of_conduction_states_at_300_K_per_cm3": 5.8e+18, "conduction_bottom_at": "Γ", "distance_to_the_next_conduction_band_eV": 1.74, "hole_mass_mₑ": 1.2, "hole_masses_by_direction_mₑ": {"along b": 0.71, "along c": 1.3, "along a": 2.8}, "hole_density_of_states_mass_mₑ": 1.3, "effective_density_of_valence_states_at_300_K_per_cm3": 3.6e+19, "valence_top_at": "Γ", "distance_to_the_next_valence_band_eV": 0.18}, "structure": {"cell": {"a": 4.178, "b": 5.517, "c": 13.382}, "sites": [["K", "2a", 0, 0, 0], ["Li", "4i", 0, 0, 0.3097], ["Br", "2c", 0.5, 0.5, 0], ["Br", "4j", 0.5, 0, 0.1978]], "relaxed_in": "r²SCAN+rVV10", "starting_structure": "a calculated one from the Alexandria database"}, "ground_state": {"method": "r²SCAN+rVV10", "program": "dft", "energy_above_hull_meV_per_atom": 17, "magnetic_order": "none"}, "run_times": {"this_property": ["r²SCAN+rVV10 single point with band energies, 2 runs (6 atoms, 64 k-points): 6 s (bands at 39 k-points) and 11 s (bands at 65 k-points) on 4 vCPUs (Intel Xeon).", "r²SCAN+rVV10 single point with band energies, 4 runs (6 atoms, 64 k-points): from 4 s (bands at 258 k-points) to 6 s (bands at 320 k-points) on 16 vCPUs (Intel Xeon), summing to 20 s.", "BoltzTraP2, band interpolation and Boltzmann transport (6 atoms, 4 bands, 614 irreducible k-points): 20 s on 4 vCPUs (AMD EPYC).", "Together these used 7.8 vCPU-minutes."]}}